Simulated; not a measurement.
{"material": "amorphous Ti₀.₇Ga₀.₃O₁.₃₅N₀.₃₄ on 4H-SiC", "family": "amorphous insulators on GaN and silicon carbide", "design": {"channel": "4H-SiC", "host": "Ti", "guest": "Ga", "share": 0.3, "nitrogen": 0.2}, "what": "one periodic stack of partly crystallised Ti₀.₇Ga₀.₃O₁.₃₅N₀.₃₄ and 4H-SiC(0001), with two interfaces", "formula": "Ga12Ti28C120H24N16O62Si120", "method": "Quenched from the melt with the learned potential PET-MAD, and partly relaxed in r²SCAN with the channel's inner planes held. The barriers use this stack's line-up, HSE06 edges for the channel, and dielectric-dependent PBE0 edges for the vibrating glass. The channel is two mirrored halves, whose backs are capped with hydrogen and face each other across a gap.", "check_against_measurements": {"summary": "Barriers for holes were compared with 18 photoemission values from three groups, mostly of simple oxides on GaN. A change of insulator within one group's values was 0.63 eV off, against 1.03 eV for predicting no change, but among the metal oxides alone it was hardly better than predicting no change. Barriers for electrons failed the same check (1.6 eV off, no better than no change), and oxynitrides, the interface's own dipole and the other properties are unchecked.", "properties": {"barrier for holes": {"bar": "missed, with an error in a change of 0.63 eV, where 0.5 was allowed and predicting no change gives 1.03", "least_change_taken_as_resolved": "0.65 eV"}}, "failed": {"barrier for electrons": "an error in a change of 1.63 eV, against a bar of 0.50 and 1.60 for predicting no change"}}, "known_limit": "Against 12 measured cases on GaN and SiC, ten of this method's conduction edges were within about 0.8 eV, as often high as low. MgO's was about 3 eV too low, and that of an oxide of Al and Ti 1.5 eV too high. So a change in the barrier for electrons between insulators was no better than predicting none.", "caveats": ["By our own rule, a cell is partly crystallised if its cations' strongest Bragg peak is over half a perfect crystal's. Glassy ones have 0.15 to 0.4 of it, and some lie between.", "The hybrid's gaps of these glasses can miss those of real films by about 2 eV either way. Silica's is 9.9 eV against a measured 8.9 (Afanas'ev and Stesmans, 2000), and MgO's barriers on GaN are 2.3 eV for holes and 0.1 for electrons, against a measured 1.2 and 2.8 (Supardan and colleagues, 2019)."], "quench_ps": 14.4, "partly_crystallised": true, "strongest_bragg_peak_of_the_cations": 0.543, "barriers_ev": {"electrons": -0.315, "holes": 1.092}, "r2scan_gap_at_one_k_point_ev": 1.713, "largest_force_left_ev_angstrom": 0.063, "structure_from_learned_potential": {"lattice_angstrom": [[9.228, 5.328, 0.0], [-9.228, 5.328, 0.0], [0.0, 0.0, 44.904]], "sites_fractional": [["Si", 0.0013, 0.5087, 0.609], ["Si", 0.1663, 0.8396, 0.6093], ["Si", 0.999, 0.0055, 0.6099], ["Si", 0.1689, 0.3432, 0.6113], ["Si", 0.3319, 0.673, 0.6104], ["Si", 0.336, 0.1731, 0.6101], ["Si", 0.4993, 0.5063, 0.6102], ["Si", 0.6681, 0.8428, 0.6106], ["Si", 0.4981, 0.004, 0.6133], ["Si", 0.6651, 0.3404, 0.6113], ["Si", 0.8322, 0.6726, 0.6112], ["Si", 0.8347, 0.1721, 0.6106], ["C", 0.1671, 0.6729, 0.5954], ["C", 0.3346, 0.0058, 0.5964], ["C", 0.1675, 0.1737, 0.5975], ["C", 0.3334, 0.5061, 0.5961], ["C", 0.5004, 0.8392, 0.5971], ["C", 0.4999, 0.3394, 0.5958], ["C", 0.6666, 0.6737, 0.5969], ["C", 0.8335, 0.0063, 0.596], ["C", 0.6665, 0.1714, 0.5981], ["C", 0.833, 0.5056, 0.5965], ["C", 0.9987, 0.8384, 0.596], ["C", 0.0006, 0.3393, 0.5967], ["Si", 0.1668, 0.6676, 0.5539], ["Si", 0.334, 0.0011, 0.5545], ["Si", 0.167, 0.1681, 0.5547], ["Si", 0.3332, 0.5009, 0.5543], ["Si", 0.5, 0.8345, 0.5548], ["Si", 0.5, 0.3343, 0.5542], ["Si", 0.6666, 0.6679, 0.5546], ["Si", 0.833, 0.0008, 0.5541], ["Si", 0.6663, 0.1672, 0.5552], ["Si", 0.833, 0.5009, 0.5544], ["Si", 0.9995, 0.8339, 0.5542], ["Si", 0.0001, 0.3342, 0.5544], ["C", 0.1667, 0.5, 0.5403], ["C", 0.3333, 0.8333, 0.5403], ["C", 0.1667, 1.0, 0.5403], ["C", 0.3333, 0.3333, 0.5403], ["C", 0.5, 0.6667, 0.5403], ["C", 0.5, 0.1667, 0.5403], ["C", 0.6667, 0.5, 0.5403], ["C", 0.8333, 0.8333, 0.5403], ["C", 0.6667, 1.0, 0.5403], ["C", 0.8333, 0.3333, 0.5403], ["C", 0.0, 0.6667, 0.5403], ["C", 0.0, 0.1667, 0.5403], ["Si", 0.1667, 0.5, 0.4981], ["Si", 0.3333, 0.8333, 0.4981], ["Si", 0.1667, 1.0, 0.4981], ["Si", 0.3333, 0.3333, 0.4981], ["Si", 0.5, 0.6667, 0.4981], ["Si", 0.5, 0.1667, 0.4981], ["Si", 0.6667, 0.5, 0.4981], ["Si", 0.8333, 0.8333, 0.4981], ["Si", 0.6667, 1.0, 0.4981], ["Si", 0.8333, 0.3333, 0.4981], ["Si", 0.0, 0.6667, 0.4981], ["Si", 0.0, 0.1667, 0.4981], ["C", 0.1667, 0.6667, 0.4841], ["C", 0.3333, 0.0, 0.4841], ["C", 0.1667, 0.1667, 0.4841], ["C", 0.3333, 0.5, 0.4841], ["C", 0.5, 0.8333, 0.4841], ["C", 0.5, 0.3333, 0.4841], ["C", 0.6667, 0.6667, 0.4841], ["C", 0.8333, 0.0, 0.4841], ["C", 0.6667, 0.1667, 0.4841], ["C", 0.8333, 0.5, 0.4841], ["C", 0.0, 0.8333, 0.4841], ["C", 0.0, 0.3333, 0.4841], ["Si", 0.1667, 0.6667, 0.4421], ["Si", 0.3333, 0.0, 0.4421], ["Si", 0.1667, 0.1667, 0.4421], ["Si", 0.3333, 0.5, 0.4421], ["Si", 0.5, 0.8333, 0.4421], ["Si", 0.5, 0.3333, 0.4421], ["Si", 0.6667, 0.6667, 0.4421], ["Si", 0.8333, 0.0, 0.4421], ["Si", 0.6667, 0.1667, 0.4421], ["Si", 0.8333, 0.5, 0.4421], ["Si", 0.0, 0.8333, 0.4421], ["Si", 0.0, 0.3333, 0.4421], ["C", 1.0, 0.5, 0.4282], ["C", 0.1667, 0.8333, 0.4282], ["C", 0.0, 0.0, 0.4282], ["C", 0.1667, 0.3333, 0.4282], ["C", 0.3333, 0.6667, 0.4282], ["C", 0.3333, 0.1667, 0.4282], ["C", 0.5, 0.5, 0.4282], ["C", 0.6667, 0.8333, 0.4282], ["C", 0.5, 1.0, 0.4282], ["C", 0.6667, 0.3333, 0.4282], ["C", 0.8333, 0.6667, 0.4282], ["C", 0.8333, 0.1667, 0.4282], ["Si", 1.0, 0.5, 0.386], ["Si", 0.1667, 0.8333, 0.386], ["Si", 0.0, 0.0, 0.386], ["Si", 0.1667, 0.3333, 0.386], ["Si", 0.3333, 0.6667, 0.386], ["Si", 0.3333, 0.1667, 0.386], ["Si", 0.5, 0.5, 0.386], ["Si", 0.6667, 0.8333, 0.386], ["Si", 0.5, 1.0, 0.386], ["Si", 0.6667, 0.3333, 0.386], ["Si", 0.8333, 0.6667, 0.386], ["Si", 0.8333, 0.1667, 0.386], ["C", 0.1667, 0.6667, 0.372], ["C", 0.3333, 0.0, 0.372], ["C", 0.1667, 0.1667, 0.372], ["C", 0.3333, 0.5, 0.372], ["C", 0.5, 0.8333, 0.372], ["C", 0.5, 0.3333, 0.372], ["C", 0.6667, 0.6667, 0.372], ["C", 0.8333, 0.0, 0.372], ["C", 0.6667, 0.1667, 0.372], ["C", 0.8333, 0.5, 0.372], ["C", 0.0, 0.8333, 0.372], ["C", 0.0, 0.3333, 0.372], ["H", 0.1667, 0.6667, 0.3481], ["H", 0.3333, 0.0, 0.3481], ["H", 0.1667, 0.1667, 0.3481], ["H", 0.3333, 0.5, 0.3481], ["H", 0.5, 0.8333, 0.3481], ["H", 0.5, 0.3333, 0.3481], ["H", 0.6667, 0.6667, 0.3481], ["H", 0.8333, 0.0, 0.3481], ["H", 0.6667, 0.1667, 0.3481], ["H", 0.8333, 0.5, 0.3481], ["H", 0.0, 0.8333, 0.3481], ["H", 0.0, 0.3333, 0.3481], ["Si", 0.0031, 0.5009, 0.0001], ["Si", 0.1639, 0.8306, 0.9993], ["Si", 0.0048, 0.0017, 0.0003], ["Si", 0.1664, 0.3311, 0.9999], ["Si", 0.3332, 0.6691, 0.0002], ["Si", 0.3326, 0.1707, 0.0003], ["Si", 0.5023, 0.5016, 0.0007], ["Si", 0.666, 0.8317, 0.0007], ["Si", 0.5037, 0.9999, 0.0001], ["Si", 0.6597, 0.3278, 0.9985], ["Si", 0.8342, 0.6707, 0.9996], ["Si", 0.8357, 0.1693, 0.0013], ["C", 0.1673, 0.668, 0.0144], ["C", 0.3337, 0.0004, 0.012], ["C", 0.1673, 0.1674, 0.0153], ["C", 0.3341, 0.5014, 0.013], ["C", 0.5002, 0.8331, 0.0146], ["C", 0.5, 0.3346, 0.0145], ["C", 0.6676, 0.667, 0.0146], ["C", 0.8347, 0.0002, 0.0133], ["C", 0.6673, 0.1671, 0.0143], ["C", 0.8315, 0.499, 0.0118], ["C", 0.0008, 0.8333, 0.0145], ["C", 0.0018, 0.3347, 0.0147], ["Si", 0.1668, 0.667, 0.0562], ["Si", 0.3331, 0.9999, 0.0554], ["Si", 0.1667, 0.1668, 0.0565], ["Si", 0.3334, 0.5002, 0.0557], ["Si", 0.4999, 0.8333, 0.0563], ["Si", 0.5001, 0.3337, 0.0562], ["Si", 0.6669, 0.6666, 0.0563], ["Si", 0.8337, 0.0, 0.0559], ["Si", 0.6667, 0.167, 0.0561], ["Si", 0.8327, 0.4996, 0.0552], ["Si", 0.0003, 0.8332, 0.0561], ["Si", 0.0004, 0.3336, 0.0563], ["C", 0.1667, 0.5, 0.07], ["C", 0.3333, 0.8333, 0.07], ["C", 0.1667, 1.0, 0.07], ["C", 0.3333, 0.3333, 0.07], ["C", 0.5, 0.6667, 0.07], ["C", 0.5, 0.1667, 0.07], ["C", 0.6667, 0.5, 0.07], ["C", 0.8333, 0.8333, 0.07], ["C", 0.6667, 1.0, 0.07], ["C", 0.8333, 0.3333, 0.07], ["C", 0.0, 0.6667, 0.07], ["C", 0.0, 0.1667, 0.07], ["Si", 0.1667, 0.5, 0.1121], ["Si", 0.3333, 0.8333, 0.1121], ["Si", 0.1667, 1.0, 0.1121], ["Si", 0.3333, 0.3333, 0.1121], ["Si", 0.5, 0.6667, 0.1121], ["Si", 0.5, 0.1667, 0.1121], ["Si", 0.6667, 0.5, 0.1121], ["Si", 0.8333, 0.8333, 0.1121], ["Si", 0.6667, 1.0, 0.1121], ["Si", 0.8333, 0.3333, 0.1121], ["Si", 0.0, 0.6667, 0.1121], ["Si", 0.0, 0.1667, 0.1121], ["C", 0.1667, 0.6667, 0.1262], ["C", 0.3333, 0.0, 0.1262], ["C", 0.1667, 0.1667, 0.1262], ["C", 0.3333, 0.5, 0.1262], ["C", 0.5, 0.8333, 0.1262], ["C", 0.5, 0.3333, 0.1262], ["C", 0.6667, 0.6667, 0.1262], ["C", 0.8333, 0.0, 0.1262], ["C", 0.6667, 0.1667, 0.1262], ["C", 0.8333, 0.5, 0.1262], ["C", 0.0, 0.8333, 0.1262], ["C", 0.0, 0.3333, 0.1262], ["Si", 0.1667, 0.6667, 0.1682], ["Si", 0.3333, 0.0, 0.1682], ["Si", 0.1667, 0.1667, 0.1682], ["Si", 0.3333, 0.5, 0.1682], ["Si", 0.5, 0.8333, 0.1682], ["Si", 0.5, 0.3333, 0.1682], ["Si", 0.6667, 0.6667, 0.1682], ["Si", 0.8333, 0.0, 0.1682], ["Si", 0.6667, 0.1667, 0.1682], ["Si", 0.8333, 0.5, 0.1682], ["Si", 0.0, 0.8333, 0.1682], ["Si", 0.0, 0.3333, 0.1682], ["C", 1.0, 0.5, 0.1821], ["C", 0.1667, 0.8333, 0.1821], ["C", 0.0, 0.0, 0.1821], ["C", 0.1667, 0.3333, 0.1821], ["C", 0.3333, 0.6667, 0.1821], ["C", 0.3333, 0.1667, 0.1821], ["C", 0.5, 0.5, 0.1821], ["C", 0.6667, 0.8333, 0.1821], ["C", 0.5, 1.0, 0.1821], ["C", 0.6667, 0.3333, 0.1821], ["C", 0.8333, 0.6667, 0.1821], ["C", 0.8333, 0.1667, 0.1821], ["Si", 1.0, 0.5, 0.2243], ["Si", 0.1667, 0.8333, 0.2243], ["Si", 0.0, 0.0, 0.2243], ["Si", 0.1667, 0.3333, 0.2243], ["Si", 0.3333, 0.6667, 0.2243], ["Si", 0.3333, 0.1667, 0.2243], ["Si", 0.5, 0.5, 0.2243], ["Si", 0.6667, 0.8333, 0.2243], ["Si", 0.5, 1.0, 0.2243], ["Si", 0.6667, 0.3333, 0.2243], ["Si", 0.8333, 0.6667, 0.2243], ["Si", 0.8333, 0.1667, 0.2243], ["C", 0.1667, 0.6667, 0.2383], ["C", 0.3333, 0.0, 0.2383], ["C", 0.1667, 0.1667, 0.2383], ["C", 0.3333, 0.5, 0.2383], ["C", 0.5, 0.8333, 0.2383], ["C", 0.5, 0.3333, 0.2383], ["C", 0.6667, 0.6667, 0.2383], ["C", 0.8333, 0.0, 0.2383], ["C", 0.6667, 0.1667, 0.2383], ["C", 0.8333, 0.5, 0.2383], ["C", 0.0, 0.8333, 0.2383], ["C", 0.0, 0.3333, 0.2383], ["H", 0.1667, 0.6667, 0.2622], ["H", 0.3333, 0.0, 0.2622], ["H", 0.1667, 0.1667, 0.2622], ["H", 0.3333, 0.5, 0.2622], ["H", 0.5, 0.8333, 0.2622], ["H", 0.5, 0.3333, 0.2622], ["H", 0.6667, 0.6667, 0.2622], ["H", 0.8333, 0.0, 0.2622], ["H", 0.6667, 0.1667, 0.2622], ["H", 0.8333, 0.5, 0.2622], ["H", 0.0, 0.8333, 0.2622], ["H", 0.0, 0.3333, 0.2622], ["O", 0.5178, 0.5044, 0.9635], ["Ti", 0.8321, 0.0122, 0.9019], ["O", 0.6891, 0.65, 0.8061], ["O", 0.1608, 0.9949, 0.6918], ["N", 0.4915, 0.5104, 0.6488], ["O", 0.8368, 0.8584, 0.6927], ["O", 0.1325, 0.6827, 0.7523], ["O", 0.6501, 0.814, 0.9645], ["O", 0.8074, 0.9983, 0.863], ["O", 0.3656, 0.4791, 0.8073], ["O", 0.5339, 0.3359, 0.8268], ["O", 0.147, 0.9886, 0.9123], ["Ti", 0.174, 0.669, 0.9319], ["Ti", 0.6741, 0.676, 0.9341], ["Ti", 0.9667, 0.535, 0.8372], ["N", 0.1513, 0.9402, 0.7496], ["N", 0.3448, 0.8159, 0.914], ["O", 0.5444, 0.7098, 0.9154], ["Ga", 0.5063, 0.8737, 0.6784], ["Ga", 0.3171, 0.8068, 0.8324], ["O", 0.7189, 0.3519, 0.7404], ["Ti", 0.1884, 0.4329, 0.8251], ["N", 0.6564, 0.359, 0.6489], ["Ti", 0.3419, 0.0252, 0.6756], ["O", 0.5258, 0.9959, 0.9638], ["O", 0.5057, 0.15, 0.8798], ["Ti", 0.7672, 0.7987, 0.7772], ["Ti", 0.1121, 0.9099, 0.8305], ["Ga", 0.8258, 0.5118, 0.6698], ["O", 0.3213, 0.8439, 0.6964], ["Ti", 0.1299, 0.5237, 0.7367], ["O", 0.703, 0.9222, 0.7967], ["Ga", 0.2746, 0.8798, 0.7646], ["O", 0.0368, 0.2879, 0.8052], ["O", 0.8301, 0.3321, 0.9187], ["O", 0.0068, 0.4082, 0.8565], ["N", 0.8594, 0.3753, 0.6923], ["O", 0.0235, 0.5036, 0.964], ["O", 0.1704, 0.0839, 0.8532], ["Ti", 0.0731, 0.043, 0.7659], ["N", 0.6622, 0.5061, 0.916], ["N", 0.1607, 0.8395, 0.6476], ["O", 0.6622, 0.5173, 0.6977], ["N", 0.4844, 0.9987, 0.651], ["Ga", 0.0063, 0.3372, 0.9421], ["O", 0.2087, 0.2351, 0.7572], ["O", 0.3566, 0.3966, 0.702], ["O", 0.3514, 0.1805, 0.6469], ["N", 0.8306, 0.6772, 0.6497], ["O", 0.6564, 0.0159, 0.9147], ["Ti", 0.0108, 0.8526, 0.9379], ["Ga", 0.6341, 0.2725, 0.8487], ["O", 0.8385, 0.183, 0.9645], ["Ti", 0.5061, 0.3513, 0.9389], ["O", 0.1441, 0.8086, 0.9625], ["O", 0.0011, 0.6923, 0.6958], ["Ga", 0.4552, 0.9498, 0.8829], ["Ti", 0.6844, 0.9909, 0.8325], ["O", 0.9721, 0.3624, 0.7494], ["O", 0.8924, 0.9687, 0.7528], ["O", 0.99, 0.0024, 0.6464], ["Ti", 0.9926, 0.3423, 0.6725], ["Ti", 0.1826, 0.7015, 0.671], ["O", 0.2566, 0.9001, 0.8057], ["Ti", 0.8203, 0.0164, 0.681], ["Ti", 0.8045, 0.2405, 0.7229], ["N", 0.0289, 0.0006, 0.9625], ["Ga", 0.8724, 0.2817, 0.7904], ["Ga", 0.6715, 0.6874, 0.6711], ["O", 0.0041, 0.5156, 0.6463], ["Ti", 0.8255, 0.4918, 0.9048], ["Ti", 0.6881, 0.4946, 0.7379], ["O", 0.3301, 0.1935, 0.9643], ["O", 0.9998, 0.6609, 0.9149], ["Ti", 0.165, 0.1731, 0.9383], ["N", 0.6223, 0.2951, 0.9607], ["O", 0.6245, 0.7607, 0.7523], ["O", 0.2875, 0.5301, 0.7508], ["O", 0.1857, 0.6168, 0.8254], ["N", 0.5006, 0.8811, 0.8482], ["N", 0.6764, 0.0085, 0.7075], ["Ti", 0.0112, 0.8674, 0.671], ["O", 0.461, 0.1867, 0.6976], ["O", 0.7141, 0.1771, 0.8272], ["Ti", 0.5043, 0.3399, 0.6719], ["O", 0.9997, 0.7262, 0.8417], ["O", 0.6783, 0.8593, 0.648], ["O", 0.5215, 0.4386, 0.7615], ["O", 0.3345, 0.6875, 0.9633], ["O", 0.7893, 0.4489, 0.8643], ["O", 0.4535, 0.9054, 0.7597], ["Ti", 0.495, 0.8255, 0.9373], ["Ti", 0.2838, 0.0898, 0.882], ["N", 0.0057, 0.188, 0.9105], ["O", 0.8547, 0.1733, 0.6476], ["O", 0.7446, 0.1409, 0.7633], ["O", 0.8795, 0.4506, 0.8038], ["O", 0.9538, 0.1958, 0.7001], ["N", 0.153, 0.3114, 0.9622], ["O", 0.8358, 0.6952, 0.9632], ["O", 0.0054, 0.9387, 0.8025], ["O", 0.8397, 0.8443, 0.9159], ["O", 0.5084, 0.6996, 0.6904], ["Ga", 0.6816, 0.1709, 0.942], ["O", 0.2679, 0.916, 0.8636], ["Ti", 0.632, 0.9442, 0.752], ["Ti", 0.3432, 0.3981, 0.7423], ["Ti", 0.3528, 0.5305, 0.6722], ["O", 0.3448, 0.2549, 0.9106], ["O", 0.1591, 0.5166, 0.6951], ["O", 0.139, 0.4962, 0.9147], ["Ti", 0.53, 0.474, 0.8048], ["Ga", 0.0175, 0.7586, 0.7345], ["N", 0.3173, 0.6708, 0.6486], ["Ga", 0.0951, 0.3528, 0.8847], ["O", 0.8354, 0.6705, 0.7524], ["O", 0.2389, 0.3847, 0.8594], ["O", 0.1708, 0.3646, 0.648]]}, "structure_after_r2scan": {"lattice_angstrom": [[9.228, 5.328, 0.0], [-9.228, 5.328, 0.0], [0.0, 0.0, 44.904]], "sites_fractional": [["Si", 0.0001, 0.5035, 0.6089], ["Si", 0.1652, 0.8349, 0.6093], ["Si", 0.998, 0.0009, 0.6099], ["Si", 0.168, 0.3389, 0.6107], ["Si", 0.332, 0.6688, 0.6102], ["Si", 0.3348, 0.1682, 0.6098], ["Si", 0.4982, 0.5012, 0.6101], ["Si", 0.6673, 0.8385, 0.6101], ["Si", 0.4976, 0.0002, 0.6127], ["Si", 0.665, 0.3355, 0.6108], ["Si", 0.8313, 0.6677, 0.6111], ["Si", 0.8344, 0.1678, 0.61], ["C", 0.1663, 0.6686, 0.5955], ["C", 0.3333, 0.0018, 0.5963], ["C", 0.1666, 0.1695, 0.5976], ["C", 0.333, 0.5024, 0.596], ["C", 0.5, 0.8356, 0.5969], ["C", 0.4991, 0.335, 0.5958], ["C", 0.6658, 0.6697, 0.5969], ["C", 0.8332, 0.0022, 0.5958], ["C", 0.6663, 0.1675, 0.5977], ["C", 0.8327, 0.5018, 0.5963], ["C", 0.998, 0.8346, 0.5961], ["C", 0.0001, 0.3355, 0.5964], ["Si", 0.1667, 0.667, 0.5539], ["Si", 0.3337, 0.0003, 0.5544], ["Si", 0.1668, 0.1672, 0.5546], ["Si", 0.3333, 0.5004, 0.5542], ["Si", 0.4999, 0.8337, 0.5546], ["Si", 0.4998, 0.3335, 0.5541], ["Si", 0.6664, 0.6672, 0.5545], ["Si", 0.833, 0.0001, 0.554], ["Si", 0.6663, 0.1665, 0.5549], ["Si", 0.833, 0.5003, 0.5543], ["Si", 0.9994, 0.8332, 0.5542], ["Si", 1.0, 0.3336, 0.5542], ["C", 0.1667, 0.5, 0.5403], ["C", 0.3333, 0.8333, 0.5403], ["C", 0.1667, 1.0, 0.5403], ["C", 0.3333, 0.3333, 0.5403], ["C", 0.5, 0.6667, 0.5403], ["C", 0.5, 0.1667, 0.5403], ["C", 0.6667, 0.5, 0.5403], ["C", 0.8333, 0.8333, 0.5403], ["C", 0.6667, 1.0, 0.5403], ["C", 0.8333, 0.3333, 0.5403], ["C", 0.0, 0.6667, 0.5403], ["C", 0.0, 0.1667, 0.5403], ["Si", 0.1667, 0.5, 0.4981], ["Si", 0.3333, 0.8333, 0.4981], ["Si", 0.1667, 1.0, 0.4981], ["Si", 0.3333, 0.3333, 0.4981], ["Si", 0.5, 0.6667, 0.4981], ["Si", 0.5, 0.1667, 0.4981], ["Si", 0.6667, 0.5, 0.4981], ["Si", 0.8333, 0.8333, 0.4981], ["Si", 0.6667, 1.0, 0.4981], ["Si", 0.8333, 0.3333, 0.4981], ["Si", 0.0, 0.6667, 0.4981], ["Si", 0.0, 0.1667, 0.4981], ["C", 0.1667, 0.6667, 0.4841], ["C", 0.3333, 0.0, 0.4841], ["C", 0.1667, 0.1667, 0.4841], ["C", 0.3333, 0.5, 0.4841], ["C", 0.5, 0.8333, 0.4841], ["C", 0.5, 0.3333, 0.4841], ["C", 0.6667, 0.6667, 0.4841], ["C", 0.8333, 0.0, 0.4841], ["C", 0.6667, 0.1667, 0.4841], ["C", 0.8333, 0.5, 0.4841], ["C", 0.0, 0.8333, 0.4841], ["C", 0.0, 0.3333, 0.4841], ["Si", 0.1667, 0.6667, 0.4421], ["Si", 0.3333, 0.0, 0.4421], ["Si", 0.1667, 0.1667, 0.4421], ["Si", 0.3333, 0.5, 0.4421], ["Si", 0.5, 0.8333, 0.4421], ["Si", 0.5, 0.3333, 0.4421], ["Si", 0.6667, 0.6667, 0.4421], ["Si", 0.8333, 0.0, 0.4421], ["Si", 0.6667, 0.1667, 0.4421], ["Si", 0.8333, 0.5, 0.4421], ["Si", 0.0, 0.8333, 0.4421], ["Si", 0.0, 0.3333, 0.4421], ["C", 1.0, 0.5, 0.4282], ["C", 0.1667, 0.8333, 0.4282], ["C", 0.0, 0.0, 0.4282], ["C", 0.1667, 0.3333, 0.4282], ["C", 0.3333, 0.6667, 0.4282], ["C", 0.3333, 0.1667, 0.4282], ["C", 0.5, 0.5, 0.4282], ["C", 0.6667, 0.8333, 0.4282], ["C", 0.5, 1.0, 0.4282], ["C", 0.6667, 0.3333, 0.4282], ["C", 0.8333, 0.6667, 0.4282], ["C", 0.8333, 0.1667, 0.4282], ["Si", 1.0, 0.5, 0.386], ["Si", 0.1667, 0.8333, 0.386], ["Si", 0.0, 0.0, 0.386], ["Si", 0.1667, 0.3333, 0.386], ["Si", 0.3333, 0.6667, 0.386], ["Si", 0.3333, 0.1667, 0.386], ["Si", 0.5, 0.5, 0.386], ["Si", 0.6667, 0.8333, 0.386], ["Si", 0.5, 1.0, 0.386], ["Si", 0.6667, 0.3333, 0.386], ["Si", 0.8333, 0.6667, 0.386], ["Si", 0.8333, 0.1667, 0.386], ["C", 0.1667, 0.6667, 0.372], ["C", 0.3333, 0.0, 0.372], ["C", 0.1667, 0.1667, 0.372], ["C", 0.3333, 0.5, 0.372], ["C", 0.5, 0.8333, 0.372], ["C", 0.5, 0.3333, 0.372], ["C", 0.6667, 0.6667, 0.372], ["C", 0.8333, 0.0, 0.372], ["C", 0.6667, 0.1667, 0.372], ["C", 0.8333, 0.5, 0.372], ["C", 0.0, 0.8333, 0.372], ["C", 0.0, 0.3333, 0.372], ["H", 0.1667, 0.6667, 0.3481], ["H", 0.3333, 0.0, 0.3481], ["H", 0.1667, 0.1667, 0.3481], ["H", 0.3333, 0.5, 0.3481], ["H", 0.5, 0.8333, 0.3481], ["H", 0.5, 0.3333, 0.3481], ["H", 0.6667, 0.6667, 0.3481], ["H", 0.8333, 0.0, 0.3481], ["H", 0.6667, 0.1667, 0.3481], ["H", 0.8333, 0.5, 0.3481], ["H", 0.0, 0.8333, 0.3481], ["H", 0.0, 0.3333, 0.3481], ["Si", 0.0028, 0.4978, 0.9999], ["Si", 0.1635, 0.827, 0.9994], ["Si", 0.0041, 0.9984, 0.0001], ["Si", 0.1656, 0.3277, 0.9996], ["Si", 0.3325, 0.6657, 0.0003], ["Si", 0.3323, 0.168, 0.0006], ["Si", 0.5025, 0.4988, 0.0005], ["Si", 0.6652, 0.8283, 0.0007], ["Si", 0.5032, 0.9966, 0.9998], ["Si", 0.6596, 0.3242, 0.9985], ["Si", 0.8339, 0.6676, 0.9997], ["Si", 0.8348, 0.1663, 0.0012], ["C", 0.1668, 0.6648, 0.0144], ["C", 0.3335, 0.9977, 0.0118], ["C", 0.1667, 0.1645, 0.0152], ["C", 0.3339, 0.4984, 0.0127], ["C", 0.4995, 0.8303, 0.0145], ["C", 0.5, 0.3323, 0.0145], ["C", 0.6674, 0.6643, 0.0146], ["C", 0.834, 0.9975, 0.013], ["C", 0.6667, 0.1638, 0.0143], ["C", 0.8316, 0.4964, 0.0116], ["C", 0.0007, 0.8306, 0.0144], ["C", 0.0011, 0.3318, 0.0145], ["Si", 0.1666, 0.6665, 0.0561], ["Si", 0.3331, 0.9994, 0.0553], ["Si", 0.1664, 0.1663, 0.0564], ["Si", 0.3333, 0.4996, 0.0556], ["Si", 0.4998, 0.8328, 0.0562], ["Si", 0.5002, 0.3334, 0.0562], ["Si", 0.6668, 0.666, 0.0563], ["Si", 0.8336, 0.9995, 0.0558], ["Si", 0.6665, 0.1664, 0.0561], ["Si", 0.8326, 0.499, 0.0551], ["Si", 0.0002, 0.8328, 0.0561], ["Si", 0.0003, 0.3331, 0.0562], ["C", 0.1667, 0.5, 0.07], ["C", 0.3333, 0.8333, 0.07], ["C", 0.1667, 1.0, 0.07], ["C", 0.3333, 0.3333, 0.07], ["C", 0.5, 0.6667, 0.07], ["C", 0.5, 0.1667, 0.07], ["C", 0.6667, 0.5, 0.07], ["C", 0.8333, 0.8333, 0.07], ["C", 0.6667, 1.0, 0.07], ["C", 0.8333, 0.3333, 0.07], ["C", 0.0, 0.6667, 0.07], ["C", 0.0, 0.1667, 0.07], ["Si", 0.1667, 0.5, 0.1121], ["Si", 0.3333, 0.8333, 0.1121], ["Si", 0.1667, 1.0, 0.1121], ["Si", 0.3333, 0.3333, 0.1121], ["Si", 0.5, 0.6667, 0.1121], ["Si", 0.5, 0.1667, 0.1121], ["Si", 0.6667, 0.5, 0.1121], ["Si", 0.8333, 0.8333, 0.1121], ["Si", 0.6667, 1.0, 0.1121], ["Si", 0.8333, 0.3333, 0.1121], ["Si", 0.0, 0.6667, 0.1121], ["Si", 0.0, 0.1667, 0.1121], ["C", 0.1667, 0.6667, 0.1262], ["C", 0.3333, 0.0, 0.1262], ["C", 0.1667, 0.1667, 0.1262], ["C", 0.3333, 0.5, 0.1262], ["C", 0.5, 0.8333, 0.1262], ["C", 0.5, 0.3333, 0.1262], ["C", 0.6667, 0.6667, 0.1262], ["C", 0.8333, 0.0, 0.1262], ["C", 0.6667, 0.1667, 0.1262], ["C", 0.8333, 0.5, 0.1262], ["C", 0.0, 0.8333, 0.1262], ["C", 0.0, 0.3333, 0.1262], ["Si", 0.1667, 0.6667, 0.1682], ["Si", 0.3333, 0.0, 0.1682], ["Si", 0.1667, 0.1667, 0.1682], ["Si", 0.3333, 0.5, 0.1682], ["Si", 0.5, 0.8333, 0.1682], ["Si", 0.5, 0.3333, 0.1682], ["Si", 0.6667, 0.6667, 0.1682], ["Si", 0.8333, 0.0, 0.1682], ["Si", 0.6667, 0.1667, 0.1682], ["Si", 0.8333, 0.5, 0.1682], ["Si", 0.0, 0.8333, 0.1682], ["Si", 0.0, 0.3333, 0.1682], ["C", 1.0, 0.5, 0.1821], ["C", 0.1667, 0.8333, 0.1821], ["C", 0.0, 0.0, 0.1821], ["C", 0.1667, 0.3333, 0.1821], ["C", 0.3333, 0.6667, 0.1821], ["C", 0.3333, 0.1667, 0.1821], ["C", 0.5, 0.5, 0.1821], ["C", 0.6667, 0.8333, 0.1821], ["C", 0.5, 1.0, 0.1821], ["C", 0.6667, 0.3333, 0.1821], ["C", 0.8333, 0.6667, 0.1821], ["C", 0.8333, 0.1667, 0.1821], ["Si", 1.0, 0.5, 0.2243], ["Si", 0.1667, 0.8333, 0.2243], ["Si", 0.0, 0.0, 0.2243], ["Si", 0.1667, 0.3333, 0.2243], ["Si", 0.3333, 0.6667, 0.2243], ["Si", 0.3333, 0.1667, 0.2243], ["Si", 0.5, 0.5, 0.2243], ["Si", 0.6667, 0.8333, 0.2243], ["Si", 0.5, 1.0, 0.2243], ["Si", 0.6667, 0.3333, 0.2243], ["Si", 0.8333, 0.6667, 0.2243], ["Si", 0.8333, 0.1667, 0.2243], ["C", 0.1667, 0.6667, 0.2383], ["C", 0.3333, 0.0, 0.2383], ["C", 0.1667, 0.1667, 0.2383], ["C", 0.3333, 0.5, 0.2383], ["C", 0.5, 0.8333, 0.2383], ["C", 0.5, 0.3333, 0.2383], ["C", 0.6667, 0.6667, 0.2383], ["C", 0.8333, 0.0, 0.2383], ["C", 0.6667, 0.1667, 0.2383], ["C", 0.8333, 0.5, 0.2383], ["C", 0.0, 0.8333, 0.2383], ["C", 0.0, 0.3333, 0.2383], ["H", 0.1667, 0.6667, 0.2622], ["H", 0.3333, 0.0, 0.2622], ["H", 0.1667, 0.1667, 0.2622], ["H", 0.3333, 0.5, 0.2622], ["H", 0.5, 0.8333, 0.2622], ["H", 0.5, 0.3333, 0.2622], ["H", 0.6667, 0.6667, 0.2622], ["H", 0.8333, 0.0, 0.2622], ["H", 0.6667, 0.1667, 0.2622], ["H", 0.8333, 0.5, 0.2622], ["H", 0.0, 0.8333, 0.2622], ["H", 0.0, 0.3333, 0.2622], ["O", 0.5201, 0.5001, 0.9632], ["Ti", 0.8324, 0.0005, 0.9028], ["O", 0.6752, 0.6117, 0.8045], ["O", 0.1601, 0.9874, 0.692], ["N", 0.4908, 0.4999, 0.6489], ["O", 0.8361, 0.8483, 0.6925], ["O", 0.1248, 0.6575, 0.7515], ["O", 0.649, 0.8075, 0.9644], ["O", 0.811, 0.9843, 0.8639], ["O", 0.3504, 0.4339, 0.8039], ["O", 0.5302, 0.3005, 0.8248], ["O", 0.1477, 0.9763, 0.9127], ["Ti", 0.1725, 0.6596, 0.9324], ["Ti", 0.6742, 0.6678, 0.9342], ["Ti", 0.966, 0.514, 0.8358], ["N", 0.1458, 0.914, 0.7495], ["N", 0.3428, 0.8057, 0.9142], ["O", 0.5447, 0.7026, 0.9152], ["Ga", 0.5028, 0.8582, 0.6753], ["Ga", 0.3209, 0.7775, 0.8319], ["O", 0.708, 0.3178, 0.7403], ["Ti", 0.1836, 0.4035, 0.8242], ["N", 0.6581, 0.3495, 0.6487], ["Ti", 0.341, 0.0141, 0.6757], ["O", 0.5257, 0.9899, 0.9635], ["O", 0.5123, 0.1331, 0.8797], ["Ti", 0.7446, 0.7638, 0.7762], ["Ti", 0.1322, 0.8955, 0.8324], ["Ga", 0.8278, 0.5023, 0.6697], ["O", 0.32, 0.8352, 0.6954], ["Ti", 0.1206, 0.4989, 0.7358], ["O", 0.6995, 0.8883, 0.7985], ["Ga", 0.2695, 0.8543, 0.7642], ["O", 0.0303, 0.2568, 0.8051], ["O", 0.8261, 0.3249, 0.9183], ["O", 0.0022, 0.3861, 0.8555], ["N", 0.8616, 0.3644, 0.6929], ["O", 0.0242, 0.4981, 0.9638], ["O", 0.1857, 0.0741, 0.8548], ["Ti", 0.0715, 0.0188, 0.7665], ["N", 0.6645, 0.4985, 0.9159], ["N", 0.1594, 0.831, 0.6477], ["O", 0.6605, 0.5001, 0.6977], ["N", 0.4822, 0.9916, 0.6505], ["Ga", 0.0039, 0.3301, 0.942], ["O", 0.1949, 0.2095, 0.7539], ["O", 0.3537, 0.3853, 0.702], ["O", 0.3501, 0.1718, 0.6467], ["N", 0.8281, 0.667, 0.6497], ["O", 0.6588, 0.0057, 0.9151], ["Ti", 0.0109, 0.8435, 0.9381], ["Ga", 0.6388, 0.2521, 0.8483], ["O", 0.8368, 0.1793, 0.9643], ["Ti", 0.5072, 0.3449, 0.9392], ["O", 0.1427, 0.8015, 0.9626], ["O", 0.9994, 0.6809, 0.6952], ["Ga", 0.457, 0.9316, 0.8824], ["Ti", 0.6866, 0.967, 0.8332], ["O", 0.9663, 0.3357, 0.7497], ["O", 0.8857, 0.9288, 0.7553], ["O", 0.9868, 0.9925, 0.6465], ["Ti", 0.9927, 0.3294, 0.672], ["Ti", 0.182, 0.6911, 0.6708], ["O", 0.2651, 0.8749, 0.8055], ["Ti", 0.8213, 0.0039, 0.6797], ["Ti", 0.8035, 0.2231, 0.7229], ["N", 0.0297, 0.9965, 0.9622], ["Ga", 0.866, 0.2516, 0.7908], ["Ga", 0.6695, 0.6741, 0.6706], ["O", 0.002, 0.5068, 0.6463], ["Ti", 0.8264, 0.4849, 0.9036], ["Ti", 0.6802, 0.4639, 0.7372], ["O", 0.33, 0.1923, 0.9644], ["O", 0.9988, 0.6537, 0.9149], ["Ti", 0.1642, 0.1656, 0.9389], ["N", 0.6205, 0.2872, 0.9607], ["O", 0.6082, 0.7346, 0.7508], ["O", 0.2783, 0.5078, 0.7504], ["O", 0.1879, 0.5896, 0.8238], ["N", 0.5027, 0.857, 0.8487], ["N", 0.675, 0.9959, 0.7061], ["Ti", 0.0122, 0.8588, 0.6713], ["O", 0.4618, 0.1771, 0.6971], ["O", 0.7143, 0.1526, 0.8264], ["Ti", 0.5049, 0.3276, 0.6712], ["O", 0.007, 0.7076, 0.8401], ["O", 0.676, 0.8518, 0.6476], ["O", 0.5126, 0.4055, 0.7601], ["O", 0.3327, 0.6807, 0.9633], ["O", 0.7882, 0.4337, 0.8629], ["O", 0.4481, 0.8843, 0.7564], ["Ti", 0.495, 0.8166, 0.9378], ["Ti", 0.2931, 0.0785, 0.8838], ["N", 0.0056, 0.1778, 0.9104], ["O", 0.8545, 0.1671, 0.6468], ["O", 0.7433, 0.1097, 0.7627], ["O", 0.8791, 0.4258, 0.8026], ["O", 0.9553, 0.1818, 0.6988], ["N", 0.1518, 0.3058, 0.9618], ["O", 0.8359, 0.6905, 0.9633], ["O", 0.0472, 0.9518, 0.8049], ["O", 0.8405, 0.8322, 0.9157], ["O", 0.5082, 0.689, 0.69], ["Ga", 0.6791, 0.1628, 0.9416], ["O", 0.2745, 0.8985, 0.8631], ["Ti", 0.6249, 0.9227, 0.7484], ["Ti", 0.335, 0.376, 0.7425], ["Ti", 0.352, 0.5183, 0.6726], ["O", 0.35, 0.243, 0.9103], ["O", 0.1608, 0.505, 0.6944], ["O", 0.1351, 0.4867, 0.9139], ["Ti", 0.5195, 0.4356, 0.8035], ["Ga", 0.009, 0.7342, 0.7348], ["N", 0.3212, 0.6664, 0.6487], ["Ga", 0.0958, 0.3417, 0.8846], ["O", 0.825, 0.6396, 0.7515], ["O", 0.2393, 0.3697, 0.8593], ["O", 0.1711, 0.3597, 0.6475]]}, "definitions": "The barrier for holes is the channel's valence edge less the insulator's, and that for electrons is the insulator's conduction edge less the channel's. By our own rule, the glass's valence edge passes over one filled level for every 20 anions, which in oxides usually puts it 0.2 to 0.7 eV under the highest, and with nitrogen can put it further. Its conduction edge passes over up to as many empty levels that are spread over fewer than ten atoms.", "run_times": ["r²SCAN and HSE06 on the channel's crystal (8 atoms): 8 s on 16 vCPUs (Intel Xeon).", "melt, quench and vibrations of the glass with PET-MAD, 6 runs (110 atoms): 1,100 to 2,588 s each on 4 vCPUs (AMD EPYC, Intel Xeon).", "r²SCAN relaxation of the glass in the DFT code, 6 runs (110 atoms): 147 to 599 s each on 16 vCPUs (Intel Xeon).", "levels of the glass in the DFT code, once with HSE06 and twice with dielectric-dependent PBE0, 6 runs (110 atoms): 507 to 855 s each on 16 vCPUs (Intel Xeon).", "melt and quench of the insulator on the channel with PET-MAD, 10 runs (286 atoms): 1,445 to 2,382 s each on 16 vCPUs (AMD EPYC).", "r²SCAN relaxation of the stack in the DFT code, 10 runs (382 atoms): 236 to 511 s each on 16 vCPUs (Intel Xeon)."]}